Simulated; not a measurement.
{"formula": "SrIrO3", "space_group": "C2/c", "property": "relaxed structure and formation energy", "method": {"name": "r²SCAN", "program": "Our DFT code, and our DFT code for spin–orbit coupling, in r²SCAN's locally collinear form", "known_error": "On oxides and halides in our tests, it missed measured formation enthalpies by 0.07 eV per atom and volumes by 1% on average. Its competing phases and elements may have used any of our builds. Put on one zero, their energies agreed within 0.13 meV per atom in nine of ten, but about one magnetic run in fifty ended in another state."}, "notes": ["The values with spin–orbit coupling rest on a further run, with no atom moved and the spins started along c. All the others leave it out. In our tests on six compounds, our DFT code and VASP differed by 0.01 eV per atom on average in the coupling's effect on the formation energy.", "The hull is built from a list of measured and predicted phases of these elements, in the same method. Most of those were relaxed by a learned potential and then loosely by DFT, which in a few left the potential's cell as it was.", "In our tests the cohesive energies of 22 transition metals missed by 0.4 eV per atom on average, and a compound carries its elements' errors in proportion.", "The states at the Fermi level are averaged over about 0.1 eV.", "A label such as O1 counts that element's sites, in the structure's order.", "The crystal's structure is within 0.1 Å of space group R-3c.", "The formation energy is relative to fcc Sr (ferromagnetic in r²SCAN, unlike the real metal; the moments lower that metal by about 8 meV per Sr atom), fcc Ir and O₂ molecules.", "Without a U, r²SCAN can turn an insulating oxide or halide with moments into a metal.", "The magnetic orders were compared without spin–orbit coupling, which is strong on Ir, and can change which is lowest.", "r²SCAN can give a metal moments that are too large, or that the real one lacks, and can choose the wrong order."], "structure": {"cell": {"a": 9.409, "b": 5.671, "c": 5.496, "beta": 123.1}, "sites": [["Sr", "4e", 0, 0.2486, 0.25], ["Ir", "4c", 0.25, 0.25, 0], ["O", "4e", 0, 0.6749, 0.25], ["O", "8f", 0.2112, 0.0327, 0.679]], "relaxed_in": "r²SCAN", "before_relaxation": {"source": "a calculated one from the Open Quantum Materials Database", "space_group": "C2/c", "cell": {"a": 9.521, "b": 5.683, "c": 5.514, "beta": 124.2}, "sites": [["Sr", "4e", 0, 0.2428, 0.25], ["Ir", "4c", 0.25, 0.25, 0], ["O", "4e", 0, 0.6635, 0.25], ["O", "8f", 0.1988, 0.011, 0.6884]]}}, "values": {"formation_energy_eV_per_atom": -1.788, "energy_above_hull_meV_per_atom": 57, "cohesive_energy_eV_per_atom": 5.28, "band_gap_eV": 0.0, "states_at_fermi_level_per_eV_per_atom": 0.37, "unenhanced_sommerfeld_coefficient_mJ_per_K2_per_mol_of_atoms": 0.87, "density_g_per_cm3": 8.86, "volume_Å3_per_atom": 12.28, "magnetic_order": "ferromagnetic", "kind_of_order_is_decided_in_this_method": true, "net_moment_μB_per_formula_unit": 1.0, "formation_energy_with_spin_orbit_eV_per_atom": -1.82, "band_gap_with_spin_orbit_eV": 0.0, "states_at_fermi_level_with_spin_orbit_per_eV_per_atom": 0.37, "dimensions_of_bonding": 3, "is_polar": false, "nearest_neighbours_Å": {"Ir–O": 2.02, "Sr–O": 2.42}, "neighbours": {"Sr": "9 O (3 at 2.42 to 2.43 and 6 at 2.74 to 2.81 Å) [3 more O at 3.24 to 3.25 Å]", "Ir": "6 O at 2.02 Å [IrO₆ octahedron, angles 87 to 93°]", "O1": "2 Ir at 2.02 Å (156° apart) and 3 Sr (1 at 2.42 and 2 at 2.78 Å)", "O2": "2 Ir at 2.02 Å (157° apart) and 3 Sr (1 at 2.43, 1 at 2.74 and 1 at 2.81 Å)"}, "shortest_distances_of_other_pairs_Å": {"Sr–Ir": 3.31, "Sr–Sr": 3.94, "Ir–Ir": 3.95}, "lowest_mixture_of_other_formulas": [{"formula": "Sr5Ir3O12", "space_group": "P-62m", "share_of_atoms": 0.8, "formation_energy_eV_per_atom": -2.079, "structure_is_by_analogy": true}, {"formula": "IrO2", "space_group": "P4_2/mnm", "share_of_atoms": 0.18, "formation_energy_eV_per_atom": -0.949, "structure_is_from": "the Materials Project"}, {"formula": "Ir", "share_of_atoms": 0.02}], "energy_above_that_mixture_meV_per_atom": 46}, "measured": ["Measured on SrIrO3 (Pnma): Sommerfeld coefficient 0.6 mJ/(K² mol of atoms).", "Measured on SrIrO3 (Pnma): band gap 0 eV (a metal, no gap)."], "notes_on_the_results": {"notes": ["DFT reaches this structure both by itself and after a learned potential has taken the relaxation's first steps. No distortion of lower symmetry was looked for, except any that an order of spins or orbitals brings, so the crystal may be unstable against one.", "Through its 9 O, Sr shares faces with 2 Ir, edges with 6 Sr and 6 Ir, and corners with 6 Sr. Through its 6 O, Ir shares faces with 2 Sr, edges with 6 Sr, and corners with 6 Ir (Ir–O–Ir 156 to 157°).", "The crystal lies 57 meV per atom above another structure of this formula, one built by analogy with a form of CaIrO₃, in space group Cmcm. That structure has a formation energy of −1.845 eV per atom and 12.3 Å³ per atom, and is listed with 10 atoms in its primitive cell. On its own mesh of k-points, that structure's gap is zero in r²SCAN (a full calculation may find another magnetic order, and a gap that differs by about 1 eV).", "Another structure of this formula, one from the Materials Project in space group C2/c, lies 21 meV per atom below the crystal.", "Spin–orbit coupling takes its largest spin moment from 0.47 to 0.21 μB.", "The run with the coupling was started afresh, and also from larger moments. The starts ended within 0.1 meV per atom of each other, and the first is given. The spins' common axis was held where it started, and another may be lower in energy.", "With spin–orbit coupling, Ir's spin density can point many ways within each atom, and r²SCAN has no unique form for that. The run with it takes the locally collinear form, which follows the spin's direction at each point. The gap and Ir's spin can depend strongly on that choice, and on the code. The projected form, which is our DFT code's default and takes only the spin along one axis, tends to give narrower gaps, and the multicollinear form wider ones. None is known to be the most accurate. We haven't tested this form's energies or densities of states against another code."]}, "run_times": {"relaxation_and_ground_state": ["The learned potential PET-MAD, first guess at the structure, which DFT may not use (10 atoms): 14 s on 4 vCPUs (AMD EPYC).", "Our DFT code, r²SCAN single point, 5 runs (10 atoms): from 11 s (6×6×6 k-mesh, light settings) to 18 s (6×6×6 k-mesh, spin-polarised, light settings) on 4 vCPUs, summing to 70 s.", "Our DFT code, r²SCAN single point, 7 runs (spin-polarised, light settings): from 11 s to 28 s (both of those: 20 atoms, 108 k-points) on 16 vCPUs, summing to 1.7 min.", "Our DFT code, r²SCAN relaxation, 11 runs: from 13 s (10 atoms, 5×5×5 k-mesh, spin-polarised, 7 steps) to 2.3 min (20 atoms, 480 k-points, spin-polarised, 5 steps) on 16 vCPUs, summing to 10 min.", "Our DFT code, r²SCAN single point (10 atoms, 6×6×6 k-mesh, spin-polarised, light settings): 89 s on 16 vCPUs (AMD EPYC).", "Our DFT code, r²SCAN single point with band energies, 2 runs (10 atoms, 960 k-points, spin-polarised): 38 s (bands at 476 k-points) and 41 s (bands at 10 k-points) on 16 vCPUs.", "Our DFT code, r²SCAN single point (10 atoms, 150 k-points, with the density of states on a finer mesh, spin-polarised): 2.3 min on 4 vCPUs (Intel Xeon).", "Our DFT code, r²SCAN+SOC single point, 2 runs (10 atoms, 150 k-points, with the density of states on a finer mesh): 6.6 to 7.7 min each on 4 vCPUs (Intel Xeon).", "Together these used 5.1 vCPU-hours."]}}